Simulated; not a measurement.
{"material": "amorphous SiO₂/largely crystalline HfO₂ with an oxide layer of 75% Pb and 25% V", "family": "dipole layers between amorphous silica and largely crystalline hafnia", "design": {"dopant": "Pb", "codopant": "V", "share": 25}, "added_cations_1e14_per_cm2": {"Pb": 5.44, "V": 1.81}, "method": "Learned potentials made this structure. NEP89 quenched the two films, and PET-MAD relaxed them, and then, with every mass set to 25 u, melted the middle of the stack at 5000 K, held it at 3200 K for 4.5 ps, cooled it to 1400 K in 9 ps and then to 100 K, and relaxed it. r²SCAN at 500 eV (PAW, Γ point, dipole correction) then relaxed it for up to 12 steps, towards 0.12 eV/Å. Atoms tagged 0 stayed where the potentials put them, and those tagged 2 moved as one body. The undoped stacks' and crystalline oxides' values were calculated beforehand in the DFT code, with the same PAW files. A threshold shift is the vacuum step of a blank, which is the same stack with a layer of HfO₂, less this stack's.", "check_against_measurements": "This method missed its check: for six elements, differences between mean shifts were 0.32 V off, where 0.25 was allowed and predicting no change gives 0.44. That supports a large change's direction, and not its size. The other quantities are unchecked. No measured shift was compared for Pb. No measured shift was compared for V.", "limits": "There is no silicon channel, gate metal or fixed charge, and the layer was put at the interface by hand. The potentials have no explicit long-range electrostatics. PET-MAD's energies favour large dipoles more than r²SCAN's do, so it probably exaggerates differences between layers. The slab's free faces can set its gap. The melt's height is fixed by an assumed volume for each oxide, which the added thickness mostly repeats.", "note": "This is one small glass. Its step scatters from glass to glass by 0.6 to 1.2 V, depending on the layer, so only the mean of many is a prediction. A state's shares are as the DFT code divides it among the atoms, and another division would give other shares.", "zero_of_the_shifts": "The blank only adds HfO₂ to HfO₂, which should shift nothing, yet its vacuum step lies 0.26 ± 0.05 V from that of the stack with no layer, for an unknown cause. So the zero of these shifts is unsure by about that much, and those from the blank were mostly more negative than the measured ones.", "threshold_shift_of_all_cells_V": {"mean": -0.784, "standard_error": 0.07, "cells": 127, "mean_from_the_stack_with_no_layer": -0.523}, "r2SCAN": {"vacuum_step_hafnia_less_silica_eV": -0.159, "slab_gap_eV": 1.891, "highest_filled_state_shares": {"O": 0.81, "Si": 0.01, "Hf": 0.04, "Pb": 0.14, "V": 0.0}, "lowest_empty_state_shares": {"O": 0.22, "Si": 0.01, "Hf": 0.01, "Pb": 0.03, "V": 0.74}, "threshold_shift_V": -1.255, "largest_force_left_eV_per_angstrom": 0.094, "dopants": {"Pb": {"effective_coordination_number": 3.71, "oxygen_bond_angstrom": 2.378, "share_of_its_oxygens_on_Si": 0.36, "share_of_its_oxygens_on_Hf": 0.68}, "V": {"effective_coordination_number": 3.77, "oxygen_bond_angstrom": 1.72, "share_of_its_oxygens_on_Si": 0.44, "share_of_its_oxygens_on_Hf": 0.33}}, "Si_O_Si_bridges": 42, "oxygens_on_one_Si": 12, "O_O_bonds": 0}, "structure_from_the_learned_potentials": {"cell_angstrom": [10.5, 10.5, 30.0], "elements": "O O O O O Si Si O Si Si Si O Si Si O O O Si O Si Si O O Si Si Si O O O O O Si O O O O O O O O Si O O O Si O O O O O O O O Si O O O Si Si O Si Si Si O Si O Si O O O O O Hf O O O Hf O Hf O O O O O O O Hf O O O Hf Hf O O O O Hf O O O O O O Hf Hf O Hf O Hf O O Hf O O Hf Hf O O Hf O Hf O Hf O Hf O Hf O O Hf O Hf O O Hf O O O O O O O Hf Hf O O O Pb O O Pb Pb V O V Pb Pb O Pb O O O O", "tags": "1010110000001111001011010011000100110011101000010101110010110100101101102112222212121122122122212121111111122221112221122112111222121212212112111111111111111111111", "positions_angstrom": [[7.816, 5.534, 12.559], [6.463, 9.793, 5.385], [7.347, 8.925, 14.841], [7.145, 3.904, 5.766], [8.484, 6.861, 15.919], [9.437, 0.82, 9.182], [5.062, 9.721, 6.223], [4.737, 3.018, 6.309], [2.286, 0.317, 6.302], [1.471, 7.931, 7.571], [6.609, 5.971, 8.658], [3.157, 4.156, 8.039], [2.655, 8.352, 12.434], [7.753, 4.786, 11.128], [1.338, 8.197, 9.172], [2.609, 8.713, 14.0], [5.326, 6.929, 8.283], [5.747, 4.28, 6.5], [1.475, 9.097, 11.624], [3.699, 2.698, 7.498], [1.285, 9.544, 10.074], [4.433, 4.848, 12.295], [3.79, 0.089, 5.666], [3.387, 8.217, 15.383], [8.681, 3.822, 6.334], [6.807, 9.943, 8.652], [10.304, 10.195, 9.961], [4.023, 8.778, 11.608], [4.597, 8.189, 6.113], [6.177, 4.528, 8.051], [0.676, 4.201, 8.678], [3.474, 1.361, 9.838], [8.748, 3.639, 7.953], [8.982, 10.395, 5.446], [7.023, 3.37, 11.214], [6.824, 5.872, 10.248], [1.889, 9.407, 7.014], [8.011, 6.479, 7.937], [9.797, 2.228, 9.88], [7.818, 0.599, 9.229], [2.163, 4.048, 9.331], [4.516, 2.015, 8.717], [2.628, 6.744, 12.408], [9.978, 0.842, 7.662], [9.97, 1.032, 6.046], [5.452, 10.163, 7.762], [8.366, 7.775, 5.623], [2.46, 2.616, 10.117], [2.732, 6.909, 7.319], [2.493, 0.072, 9.617], [0.962, 0.732, 5.438], [1.952, 4.186, 12.851], [4.508, 0.851, 11.023], [0.794, 4.019, 13.994], [9.45, 2.54, 5.686], [2.49, 1.681, 7.176], [6.012, 9.948, 12.689], [7.912, 9.303, 5.964], [5.192, 9.87, 11.313], [6.136, 9.378, 10.066], [9.066, 6.73, 6.678], [6.708, 10.254, 14.154], [4.341, 6.862, 6.974], [4.889, 5.607, 6.069], [2.868, 5.201, 12.0], [9.337, 5.275, 5.996], [9.725, 3.704, 9.228], [3.584, 2.107, 16.516], [0.046, 7.358, 7.008], [2.474, 5.173, 10.424], [9.184, 4.714, 10.362], [7.828, 9.237, 7.598], [9.556, 9.474, 23.075], [8.136, 4.485, 18.94], [8.633, 7.468, 18.522], [0.169, 0.724, 22.796], [6.887, 7.724, 24.166], [5.736, 2.474, 24.605], [4.296, 2.472, 23.086], [2.928, 9.466, 24.548], [0.175, 4.267, 18.421], [0.484, 5.975, 24.611], [1.894, 5.594, 20.022], [5.736, 5.978, 24.605], [6.119, 7.506, 17.175], [5.509, 3.991, 19.536], [6.888, 4.225, 24.171], [2.927, 5.969, 24.559], [9.265, 9.428, 20.914], [0.169, 4.222, 22.799], [9.553, 2.474, 23.078], [8.235, 7.751, 20.424], [2.891, 0.723, 22.6], [5.416, 4.222, 22.79], [2.928, 2.465, 24.564], [0.799, 0.449, 19.937], [9.555, 5.974, 23.074], [6.694, 6.395, 20.534], [0.484, 2.472, 24.615], [8.943, 4.307, 16.264], [4.269, 2.256, 20.976], [10.37, 2.683, 13.544], [4.26, 5.903, 21.034], [4.481, 0.475, 16.888], [9.288, 5.599, 17.708], [6.144, 0.382, 18.052], [8.431, 5.246, 14.604], [5.418, 7.72, 22.78], [4.299, 5.97, 23.085], [2.894, 7.71, 22.6], [8.175, 2.478, 24.543], [4.918, 7.719, 20.386], [3.308, 9.482, 16.368], [9.506, 5.918, 20.913], [1.636, 7.72, 24.185], [1.634, 4.219, 24.191], [8.144, 4.224, 22.586], [4.216, 9.614, 20.976], [2.35, 6.445, 18.115], [8.144, 0.728, 22.586], [6.885, 0.725, 24.169], [1.92, 2.913, 20.179], [9.316, 0.875, 20.23], [8.175, 9.475, 24.536], [0.37, 4.368, 20.39], [9.727, 2.693, 20.986], [5.683, 0.482, 19.986], [2.892, 4.212, 22.607], [0.485, 9.472, 24.612], [4.301, 9.471, 23.077], [3.792, 0.647, 18.922], [1.636, 0.72, 24.187], [10.3, 5.279, 13.934], [0.172, 7.725, 22.791], [3.602, 4.189, 20.107], [5.736, 9.474, 24.599], [8.176, 5.978, 24.538], [7.995, 0.641, 13.572], [8.146, 7.722, 22.584], [7.214, 1.77, 20.171], [0.449, 6.866, 17.554], [5.414, 0.724, 22.784], [7.08, 4.404, 20.537], [2.58, 0.972, 20.477], [1.484, 3.767, 15.428], [3.702, 7.643, 18.886], [9.265, 1.582, 15.743], [7.467, 2.377, 17.654], [7.684, 3.26, 14.212], [6.41, 5.887, 14.817], [3.738, 4.165, 15.874], [9.666, 8.651, 16.913], [8.885, 2.012, 14.228], [6.566, 9.031, 20.157], [6.523, 7.464, 15.646], [5.638, 2.82, 12.748], [5.749, 6.729, 12.608], [4.928, 7.972, 14.836], [0.806, 2.317, 17.313], [3.258, 4.659, 18.056], [9.236, 1.235, 18.329], [2.858, 6.891, 16.127], [5.728, 0.518, 15.159]]}, "structure_after_r2SCAN": {"cell_angstrom": [10.5, 10.5, 30.0], "elements": "O O O O O Si Si O Si Si Si O Si Si O O O Si O Si Si O O Si Si Si O O O O O Si O O O O O O O O Si O O O Si O O O O O O O O Si O O O Si Si O Si Si Si O Si O Si O O O O O Hf O O O Hf O Hf O O O O O O O Hf O O O Hf Hf O O O O Hf O O O O O O Hf Hf O Hf O Hf O O Hf O O Hf Hf O O Hf O Hf O Hf O Hf O Hf O O Hf O Hf O O Hf O O O O O O O Hf Hf O O O Pb O O Pb Pb V O V Pb Pb O Pb O O O O", "tags": "1010110000001111001011010011000100110011101000010101110010110100101101102112222212121122122122212121111111122221112221122112111222121212212112111111111111111111111", "positions_angstrom": [[7.932, 5.789, 12.494], [6.463, 9.793, 5.385], [7.492, 9.363, 14.889], [7.145, 3.904, 5.766], [8.655, 7.287, 15.805], [9.427, 0.844, 9.181], [5.062, 9.721, 6.223], [4.737, 3.018, 6.309], [2.286, 0.317, 6.302], [1.471, 7.931, 7.571], [6.609, 5.971, 8.658], [3.157, 4.156, 8.039], [2.714, 8.495, 12.407], [7.827, 4.907, 11.148], [1.35, 8.24, 9.164], [2.711, 8.965, 13.934], [5.326, 6.929, 8.283], [5.747, 4.28, 6.5], [1.492, 9.175, 11.607], [3.699, 2.698, 7.498], [1.288, 9.596, 10.059], [4.548, 5.059, 12.174], [3.79, 0.089, 5.666], [3.538, 8.646, 15.327], [8.681, 3.822, 6.334], [6.807, 9.943, 8.652], [10.295, 10.217, 9.951], [4.075, 8.913, 11.585], [4.597, 8.189, 6.113], [6.177, 4.528, 8.051], [0.676, 4.201, 8.678], [3.479, 1.42, 9.872], [8.748, 3.639, 7.953], [8.982, 10.395, 5.446], [7.141, 3.488, 11.34], [6.845, 5.911, 10.235], [1.889, 9.407, 7.014], [8.011, 6.479, 7.937], [9.781, 2.252, 9.884], [7.811, 0.625, 9.193], [2.171, 4.103, 9.336], [4.516, 2.015, 8.717], [2.692, 6.891, 12.387], [9.978, 0.842, 7.662], [9.97, 1.032, 6.046], [5.452, 10.163, 7.762], [8.366, 7.775, 5.623], [2.488, 2.692, 10.145], [2.732, 6.909, 7.319], [2.488, 0.142, 9.623], [0.962, 0.732, 5.438], [2.089, 4.34, 12.788], [4.533, 0.952, 11.041], [0.906, 4.316, 13.916], [9.45, 2.54, 5.686], [2.49, 1.681, 7.176], [6.126, 10.086, 12.656], [7.912, 9.303, 5.964], [5.25, 9.996, 11.321], [6.157, 9.425, 10.076], [9.066, 6.73, 6.678], [6.794, 10.587, 14.084], [4.341, 6.862, 6.974], [4.889, 5.607, 6.069], [2.973, 5.369, 11.925], [9.337, 5.275, 5.996], [9.724, 3.726, 9.231], [3.815, 2.659, 16.301], [0.046, 7.358, 7.008], [2.518, 5.286, 10.36], [9.226, 4.789, 10.33], [7.828, 9.237, 7.598], [9.604, 10.162, 22.981], [8.176, 5.165, 18.786], [8.775, 8.118, 18.406], [0.217, 1.412, 22.702], [6.935, 8.411, 24.072], [5.784, 3.161, 24.511], [4.344, 3.16, 22.992], [2.976, 10.153, 24.454], [0.27, 4.895, 18.408], [0.532, 6.662, 24.517], [1.997, 6.258, 19.968], [5.784, 6.665, 24.511], [6.291, 7.786, 17.124], [5.641, 4.64, 19.53], [6.936, 4.912, 24.077], [2.975, 6.656, 24.465], [9.342, 10.106, 20.811], [0.217, 4.91, 22.705], [9.601, 3.162, 22.984], [8.339, 8.425, 20.304], [2.939, 1.41, 22.506], [5.464, 4.91, 22.695], [2.976, 3.152, 24.47], [0.885, 1.167, 19.817], [9.603, 6.662, 22.98], [6.779, 7.096, 20.437], [0.532, 3.159, 24.521], [9.185, 4.759, 16.22], [4.337, 2.901, 20.87], [10.47, 2.981, 13.52], [4.345, 6.574, 20.939], [4.565, 0.999, 16.762], [9.417, 6.195, 17.607], [6.238, 0.974, 17.891], [8.61, 5.62, 14.546], [5.466, 8.408, 22.686], [4.347, 6.658, 22.991], [2.942, 8.398, 22.506], [8.223, 3.165, 24.449], [4.992, 8.38, 20.307], [3.421, 9.969, 16.219], [9.539, 6.572, 20.809], [1.684, 8.407, 24.091], [1.682, 4.907, 24.097], [8.192, 4.912, 22.492], [4.276, 10.296, 20.87], [2.453, 7.048, 18.084], [8.192, 1.416, 22.492], [6.933, 1.412, 24.075], [2.004, 3.571, 20.149], [9.393, 1.551, 20.142], [8.223, 10.162, 24.442], [0.502, 5.014, 20.369], [9.75, 3.383, 20.89], [5.774, 1.084, 19.825], [2.94, 4.899, 22.513], [0.533, 10.159, 24.518], [4.349, 10.158, 22.983], [3.864, 1.274, 18.776], [1.684, 1.408, 24.093], [10.43, 5.587, 13.756], [0.22, 8.412, 22.697], [3.72, 4.829, 20.045], [5.784, 10.162, 24.505], [8.224, 6.665, 24.444], [8.004, 1.034, 13.45], [8.194, 8.409, 22.49], [7.315, 2.32, 20.007], [0.579, 7.466, 17.454], [5.462, 1.412, 22.69], [7.223, 5.154, 20.457], [2.69, 1.601, 20.376], [1.578, 4.2, 15.368], [3.803, 8.296, 18.786], [9.293, 1.86, 15.668], [7.522, 3.041, 17.566], [7.814, 3.638, 14.236], [6.584, 6.268, 14.734], [3.795, 4.758, 15.796], [9.778, 9.227, 16.733], [8.958, 2.339, 14.169], [6.639, 9.677, 20.024], [6.667, 7.841, 15.588], [5.71, 3.054, 12.887], [5.867, 6.933, 12.542], [5.083, 8.367, 14.806], [0.846, 2.899, 17.36], [3.348, 5.239, 18.011], [9.335, 1.947, 18.235], [3.005, 7.347, 16.1], [5.779, 0.92, 14.99]]}, "run_times": ["melt and quench of 2 cells with the learned potential PET-MAD, 64 runs (163 atoms): 3,244 to 5,828 s each on 4 vCPUs (AMD EPYC, Intel Xeon).", "r²SCAN relaxation, 127 runs (163 atoms): 108 to 819 s each on 16 vCPUs (AMD EPYC, Intel Xeon).", "HSE06 single point, 4 runs (163 atoms): 756 to 891 s each on 16 vCPUs (AMD EPYC)."]}